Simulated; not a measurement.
{"formula": "Y2Ag2Te3S", "space_group": "Cm", "property": "electronic permittivity and Born charges", "method": {"name": "HSE06 perturbation theory, with the ions held, on the structure from r²SCAN+rVV10", "program": "dft", "known_error": "In our tests of HSE06 on 19 crystals without moments, the electronic permittivity was typically 2% from the measured one, and at worst 35% too low."}, "notes": ["The structure's stability wasn't tested in HSE06.", "The values leave out spin–orbit coupling.", "The remaining notes are on the crystal's structure and ground state.", "r²SCAN+rVV10 puts Cu's and Ag's filled d levels too high, so such a compound's gap is typically 0.6 to 1.1 eV too narrow, and can close."], "caution": "Some of these results are doubtful; see the notes after them.", "structure": {"cell": {"a": 9.534, "b": 10.272, "c": 4.444, "beta": 91.06}, "sites": [["Ag", "4b", 0, 0.2463, 0], ["Y", "2a", 0.2503, 0, 0.1701], ["Y", "2a", 0.7044, 0, 0.7439], ["Te", "2a", 0.9336, 0, 0.2515], ["Te", "4b", 0.247, 0.2061, 0.677], ["S", "2a", 0.5349, 0, 0.2274]], "relaxed_in": "r²SCAN+rVV10", "starting_structure": "a calculated one from the Open Quantum Materials Database"}, "values": {"electronic_permittivity": null, "refractive_index": null, "principal_refractive_indices": null, "birefringence": null, "reflectance_below_the_gap": null, "electronic_polarisability_Å3_per_formula_unit": null, "electronic_permittivity_tensor": null, "born_charges_e": null}, "ground_state": {"method": "r²SCAN+rVV10", "program": "dft", "energy_above_hull_meV_per_atom": 49, "magnetic_order": "none"}, "notes_on_the_results": {"notes": ["Those differ slightly, which adds to the error of any difference between the runs, and can by itself fail a check.", "The numbers that follow are only as calculated, and are too unsure to count as results. The response to a field didn't converge with the k-points of our usual mesh, and no finer one was run.", "Electronic permittivity ε∞, with the ions held: 8.65 along b, and from 7.90 to 8.33 in the plane of a and c, with a mean of 8.29. Well below the gap and above the vibrations, the mean gives a refractive index of 2.880, and the birefringence is 0.132.", "Born charges in e, as means over directions: Ag +1.04 (principal values +0.83, +1.11 and +1.17), Y1 +4.15, Y2 +4.34, Te1 −2.45 (principal values −3.31, −2.21 and −1.82), Te2 −2.49 (principal values −3.37, −2.54 and −1.56), S −3.14 (principal values −4.03, −3.08 and −2.29).", "Where the gap without exact exchange is narrow or closed, as it is here, HSE06's electronic permittivity can be far off."]}, "run_times": {"this_property": ["HSE06 single point (8 atoms, 40 k-points): 11 s on 16 vCPUs (AMD EPYC).", "HSE06 DFPT permittivity and Born charges with their ground state (8 atoms, 40 k-points): 9.2 min on 16 vCPUs (AMD EPYC).", "r²SCAN DFPT permittivity and Born charges with their ground state (8 atoms, 40 k-points): 90 s on 16 vCPUs (Intel Xeon).", "r²SCAN DFPT permittivity and Born charges with their ground state (8 atoms, 120 k-points, 490-point k-mesh for the density and further k-points of its own for the field's response): 61 s on 16 vCPUs (AMD EPYC).", "Together these used 3.2 vCPU-hours."]}}